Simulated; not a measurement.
{"formula": "La4ZrAs5", "space_group": "I4", "property": "relaxed structure and formation energy", "method": {"name": "r²SCAN+rVV10", "program": "dft"}, "notes": ["A learned potential took the relaxation's first steps, and DFT finished it. No distortion of lower symmetry was looked for, except any that an order of spins or orbitals brings, so the crystal may be unstable against one.", "The hull is built from a list of measured and predicted phases of these elements, in the same method. Most of those were relaxed by a learned potential and then loosely by DFT, which in a few left the potential's cell as it was.", "In our tests the cohesive energies of 22 transition metals missed by 0.4 eV per atom on average, and a compound carries its elements' errors in proportion.", "The states at the Fermi level are averaged over about 0.1 eV.", "A label such as As1 counts that element's sites, in the structure's order.", "Our list of phases has no other structure of this formula, so none was compared."], "values": {"formation_energy_eV_per_atom": -1.682, "energy_above_hull_meV_per_atom": 56, "cohesive_energy_eV_per_atom": 5.5, "band_gap_eV": 0.0, "states_at_fermi_level_per_eV_per_atom": 0.24, "unenhanced_sommerfeld_coefficient_mJ_per_K2_per_mol_of_atoms": 0.57, "density_g_per_cm3": 6.24, "volume_Å3_per_atom": 27.2, "magnetic_order": "none", "dimensions_of_bonding": 3, "is_polar": true, "nearest_neighbours_Å": {"Zr–As": 2.82, "La–As": 2.99}, "neighbours": {"La": "6 As at 2.99 to 3.15 Å [LaAs₆ octahedron, angles 82 to 94°]", "Zr": "6 As (4 at 2.82, 1 at 2.95 and 1 at 3.09 Å) [ZrAs₆ octahedron]", "As1": "2 Zr at 2.95 and 3.09 Å and 4 La at 2.99 Å", "As2": "1 Zr at 2.82 Å and 5 La at 3.02 to 3.15 Å"}, "lowest_mixture_of_other_formulas": [{"formula": "LaAs", "space_group": "Fm-3m", "share_of_atoms": 0.8, "formation_energy_eV_per_atom": -1.834, "structure_is_from": "the Materials Project"}, {"formula": "ZrAs", "space_group": "P6_3/mmc", "share_of_atoms": 0.2, "formation_energy_eV_per_atom": -1.352, "structure_is_from": "the Materials Project"}], "energy_above_that_mixture_meV_per_atom": 56}, "structure": {"cell": {"a": 9.491, "c": 6.039}, "sites": [["La", "8c", 0.0959, 0.2999, 0], ["Zr", "2a", 0, 0, 0.494], ["As", "2a", 0, 0, 0.0051], ["As", "8c", 0.0946, 0.2814, 0.4998]], "relaxed_in": "r²SCAN+rVV10", "before_relaxation": {"source": "a calculated one from the Alexandria database", "space_group": "I4", "cell": {"a": 9.519, "c": 6.057}, "sites": [["La", "8c", 0.0958, 0.2999, 0], ["Zr", "2a", 0, 0, 0.4945], ["As", "2a", 0, 0, 0.0043], ["As", "8c", 0.0949, 0.2822, 0.4997]]}}, "notes_on_the_results": {"notes": ["Through its 6 As, La shares edges with 9 La and 3 Zr, and corners with 5 La (La–As–La 172 to 179°) and 1 Zr. Through its 6 As, Zr shares edges with 12 La, and corners with 4 La and 2 Zr (Zr–As–Zr 180°).", "The formation energy is relative to double hcp La, ω-Zr (lower in r²SCAN+rVV10 than its usual form) and grey As.", "No lower state came from starting with parallel or opposed spins."], "on_the_method": {"known_error": "On compounds with a large volume per atom in our tests, it missed measured formation enthalpies by 0.06 eV per atom and volumes by 1.7% on average. Its competing phases and elements may have used any of our builds. Put on one zero, their energies agreed within 0.13 meV per atom in nine of ten, but about one magnetic run in fifty ended in another state."}}, "run_times": {"relaxation_and_ground_state": ["The learned potential PET-MAD, first guess at the structure, which DFT may not use (10 atoms): 9 s on 4 vCPUs (AMD EPYC).", "r²SCAN+rVV10 single point, 3 runs (10 atoms): from 15 s (32 k-points, spin-polarised) to 19 s (160 k-points, light settings) on 4 vCPUs (AMD EPYC), summing to 52 s.", "r²SCAN+rVV10 single point, 6 runs (spin-polarised, light settings): from 11 s (10 atoms, 160 k-points) to 39 s (20 atoms, 96 k-points) on 16 vCPUs (AMD EPYC), summing to 1.8 min.", "r²SCAN+rVV10 relaxation, 2 runs (10 atoms): 14 s (320 k-points, 2 steps) and 24 s (160 k-points, 8 steps) on 16 vCPUs (AMD EPYC).", "r²SCAN+rVV10 single point with band energies (10 atoms, 180 k-points, bands at 112 k-points): 20 s on 16 vCPUs (AMD EPYC).", "Together these used 49 vCPU-minutes."]}}